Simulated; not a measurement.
{"formula": "Na2Ag2NpS4", "space_group": "C2/m", "property": "band gap", "method": {"name": "HSE06, without phonons or spin–orbit coupling", "program": "dft", "known_error": "We have no test on such magnets, and in our tests on four magnetic dioxides of actinides HSE06 missed the measured gap by 0.3 eV on average."}, "notes": ["Whether the gap is direct is judged in the zone of the magnetic cell, which is twice as large as the crystal's primitive cell and folds its bands.", "Spin–orbit coupling, which is left out, splits a partly filled f shell, and may change this gap markedly.", "The remaining notes are on the crystal's structure and ground state.", "A partly filled 5f shell has several states in r²SCAN, and a calculation can end in one that is up to 0.1 eV per atom above the lowest, with another gap and another ranking of the magnetic orders.", "The ground state's moments on neptunium are the spins alone, without the orbital moments that spin–orbit coupling brings. The real moments on neptunium, and their order, may be quite different, or they may vanish.", "r²SCAN puts the filled 5f levels of neptunium too high and the empty ones too low, so the real gap may be much wider than r²SCAN's.", "r²SCAN can choose the wrong magnetic order, or give one to a crystal that really has none."], "structure": {"cell": {"a": 14.999, "b": 4.021, "c": 7.585, "beta": 118.79}, "sites": [["Na", "4i", 0.1529, 0, 0.5466], ["Ag", "4i", 0.3257, 0, 0.0463], ["Np", "2a", 0, 0, 0], ["S", "4i", 0.2068, 0, 0.2083], ["S", "4i", 0.4863, 0, 0.7415]], "relaxed_in": "r²SCAN", "starting_structure": "a calculated one from the Alexandria database"}, "values": {"band_gap_eV": 2.02, "gap_type": "indirect", "least_direct_gap_eV": 2.16, "band_gap_with_spin_orbit_eV": null}, "ground_state": {"method": "r²SCAN", "program": "dft", "energy_above_hull_meV_per_atom": 41, "band_gap_eV": 1.07, "band_gap_with_spin_orbit_eV": 0.99, "magnetic_order": "antiferromagnetic"}, "notes_on_the_results": {"notes": ["HSE06 with spin–orbit coupling isn't set up here for magnets. The change that the coupling makes in r²SCAN would leave a gap of 1.93 eV, but what it does to this partly filled shell there needn't hold in HSE06."]}, "run_times": {"this_property": ["HSE06 single point with band energies, 2 runs (18 atoms, 3×3×3 k-mesh, bands at 9 k-points, spin-polarised): 19 to 26 min each on 16 vCPUs (Intel Xeon).", "PBEsol+U single point, 2 runs (18 atoms, 8 k-points, spin-polarised): 28 to 59 s each on 4 vCPUs (Intel Xeon).", "PBEsol+U single point (18 atoms, 8 k-points, spin-polarised): 65 s on 16 vCPUs (Intel Xeon).", "PBEsol+U search for the lowest filling of the orbitals (18 atoms, 8 k-points, spin-polarised, light settings): 4.5 min on 4 vCPUs (Intel Xeon).", "Together these used 13 vCPU-hours."]}}